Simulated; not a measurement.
{"formula": "AgIn3Bi", "space_group": "P2_1/m", "property": "Bader charges", "method": {"name": "r²SCAN+rVV10, with Bader's analysis of the density", "program": "our DFT code", "known_error": "In our tests on over 100 crystals, our DFT code's and VASP's mean charges of an element differed by 0.01 e in the median, and by about 0.3 e at most, in perchlorates, where our DFT code's match a calculation with all the electrons."}, "notes": ["Sites are numbered by element in the order of the structure's list, and are given only where an element's atoms differ by 0.05 e or more.", "A Bader charge is not an oxidation state: in a salt it's usually smaller, and in an alloy it also counts how the atoms share the space.", "Our own script averages the atoms' charges, and gives any maximum of the density on a bond between two like atoms of a non-metal or metalloid to those atoms.", "Electrons between the atoms, as in an electride, count as an atom's unless the density has a maximum there.", "The values leave out spin–orbit coupling."], "caution": "The crystal's structure or ground state is in some doubt; see the notes after the results.", "structure": {"cell": {"a": 8.985, "b": 3.441, "c": 9.03, "beta": 114.79}, "sites": [["Ag", "2e", 0.015, 0.25, 0.2525], ["In", "2e", 0.1629, 0.25, 0.619], ["In", "2e", 0.169, 0.25, 0.021], ["In", "2e", 0.4917, -0.25, 0.1422], ["Bi", "2e", 0.6776, 0.25, 0.6027]], "relaxed_in": "r²SCAN+rVV10", "starting_structure": "a calculated one from the Alexandria database"}, "values": {"mean_charges_e": {"Ag": -0.4, "In": 0.15, "Bi": -0.05}, "charges_of_unlike_sites_e": {"In1": 0.2, "In2": 0.21, "In3": 0.04}, "mean_basin_volumes_Å3": {"Ag": 21.3, "In": 25.0, "Bi": 30.3}}, "ground_state": {"method": "r²SCAN+rVV10", "program": "our DFT code", "energy_above_hull_meV_per_atom": 91, "magnetic_order": "none"}, "notes_on_the_results": {"notes": ["The remaining notes are on the crystal's structure and ground state.", "The crystal's relaxation moved far from the starting structure."]}, "run_times": {"this_property": ["Our DFT code, r²SCAN+rVV10 single point with Bader charges (10 atoms, 350 k-points): 15 s on 16 vCPUs (AMD EPYC)."]}}